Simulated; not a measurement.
{"formula": "LuAl3", "space_group": "Pm-3m", "property": "Seebeck coefficient against doping and temperature", "of": {"carriers": "holes"}, "method": {"name": "Boltzmann equation at a constant relaxation time, on HSE06's bands with spin–orbit coupling, as our own script fitted them to its levels and r²SCAN's", "program": "The DFT code and BoltzTraP2 26.3.1", "known_error": "In our tests on five undoped semimetals at 300 K, it had the wrong sign in two, and missed the measured coefficients by 8 to 79 μV/K, while it gave another, Fe₂VAl, a false gap of about 1 eV. In later tests with the DFT code on ScAs and WSi₂, whose bands overlap by over 1 eV, it had the right signs, and missed their small coefficients by up to 7 μV/K. Our only test on a doped crystal whose bands overlap by over 0.1 eV in r²SCAN was Cu₃SbSe₄, which is really a semiconductor, and there it missed measured coefficients by up to 370 μV/K."}, "notes": ["Each mass is that of one parabolic band with as many holes and the same conductivity or Seebeck coefficient. Those are of the holes alone, and count the undoped crystal's own among them. The Seebeck mass is null where no such band was found.", "While one sign of carrier conducts, the coefficient depends on how the relaxation time changes with energy, and not on its length. The second set of values has scattering in proportion to the density of states, which in doped crystals missed measurements by more, nearly always falling short, and sometimes had the wrong sign. Among undoped semimetals it had the measured sign in CoSi, NbP, NbAs, TaAs and ScAs, but on r²SCAN's bands not in Fe₂VAl.", "Doping only moves the Fermi level in the static crystal's bands, which is crude at 10²¹ per cm³. Phonon drag and polarons are left out, and whether the crystal can be so doped or so heated isn't calculated."], "caution": "Some of these results are doubtful; see the notes after them.", "values": {"net_doping_per_cm3": [1e+18, 1e+19, 1e+20, 1e+21], "seebeck_coefficient_microvolt_per_K": {"300 K": [1, 1, 1, 0], "600 K": [1, 1, 1, 1], "900 K": [1, 1, 1, 0]}, "seebeck_coefficient_with_scattering_by_density_of_states_microvolt_per_K": {"300 K": [7, 7, 7, 2], "600 K": [6, 6, 6, 3], "900 K": [5, 5, 5, 3]}, "conductivity_over_relaxation_time_1e18_per_ohm_m_s": {"300 K": [840, 840, 840, 850], "600 K": [840, 840, 840, 850], "900 K": [840, 840, 840, 840]}, "undoped_seebeck_coefficient_microvolt_per_K": {"300 K": 1, "600 K": 1, "900 K": 1}, "undoped_seebeck_coefficient_with_scattering_by_density_of_states_microvolt_per_K": {"300 K": 7, "600 K": 6, "900 K": 5}, "undoped_conductivity_over_relaxation_time_1e18_per_ohm_m_s": {"300 K": 840, "600 K": 840, "900 K": 840}, "undoped_carriers_of_each_sign_per_cm3": {"300 K": 5.8e+21, "600 K": 5.8e+21, "900 K": 5.8e+21}, "fermi_level_below_the_valence_band_top_eV": {"300 K": [0.94, 0.94, 0.95, 1.01], "600 K": [0.94, 0.94, 0.95, 1.01], "900 K": [0.95, 0.95, 0.95, 1.01]}, "conductivity_mass_in_electron_masses": {"300 K": [0.36, 0.36, 0.37, 0.4], "600 K": [0.36, 0.36, 0.37, 0.4], "900 K": [0.37, 0.37, 0.37, 0.4]}, "seebeck_mass_in_electron_masses": {"300 K": [null, null, null, null], "600 K": [0.43, 0.43, 0.43, 0.34], "900 K": [0.47, 0.47, 0.46, 0.36]}, "highest_power_factor_over_relaxation_time_1e10_W_per_m_K2_s": {"300 K": 0.12, "600 K": 0.12, "900 K": 0.087}, "doping_at_that_power_factor_per_cm3": {"300 K": 4e+20, "600 K": 1e+17, "900 K": 1e+17}, "seebeck_coefficient_at_that_power_factor_microvolt_per_K": {"300 K": 1, "600 K": 1, "900 K": 1}, "overlap_of_these_bands_eV": 3.93}, "structure": {"cell": {"a": 4.159}, "sites": [["Lu", "1a", 0, 0, 0], ["Al", "3c", 0, 0.5, 0.5]], "relaxed_in": "r²SCAN", "starting_structure": "a calculated one from the Materials Project"}, "ground_state": {"method": "r²SCAN", "program": "dft", "energy_above_hull_meV_per_atom": 0, "magnetic_order": "none"}, "notes_on_the_results": {"notes": ["The bands are r²SCAN's, corrected by a fit to HSE06's own levels at 98 k-points. Near the edges the fit misses a point that is left out of it by about 21 meV, on average.", "The bands have an overlap of 3.93 eV, against an overlap of 3.62 eV in r²SCAN with spin–orbit coupling. A narrow gap or an overlap can change much with the method, and these results with it.", "Within 0.3 eV of their top, the valence bands have maxima at a point near k = (0.4, 0, 0) (6 valleys) and at a point near k = (0.48, 0.06, 0) (24 valleys, 0.07 eV lower). Here k is in the reciprocal axes of the conventional cell. Valleys with a barrier of under 15 meV between them count as one.", "BoltzTraP2 interpolated the bands from 658 k-points that symmetry leaves distinct, and misses further points in and around the overlap by about 11 meV.", "If the real crystal has a gap, even HSE06 may leave it too narrow or closed, since the structure was relaxed without one, which can move the bonds that set it.", "The undoped crystal's own electrons and holes change the coefficient by 10 μV/K or more up to 10²¹ per cm³ at 300 K, up to 10²¹ at 600 K and up to 10²¹ at 900 K, and the second set's often at heavier doping and lower temperature too. Those values hang on the overlap, and on giving electrons and holes the same relaxation time.", "The undoped values hang on the overlap, and the coefficient above all on the assumption that electrons and holes have the same relaxation time.", "The highest power factor is sought among the dopings of 10¹⁷ to 10²¹ per cm³ that give the coefficient the carriers' own sign, and leave the Fermi level within 0.5 eV of the overlap. At 600 and 900 K it is still rising at one of those limits. At 300, 600 and 900 K its coefficient is under 100 μV/K in size, so the carriers' own conduction of heat would leave a poor thermoelectric.", "The remaining notes are on the crystal's structure and ground state.", "Learned potentials relaxed some other structures of this formula and put them higher, and DFT didn't calculate them, so one may still be lower."]}, "run_times": {"this_property": ["r²SCAN+SOC single point with band energies, 4 runs (4 atoms, 686 k-points): from 8 s (bands at 10 k-points) to 15 s (bands at 23 k-points) on 4 vCPUs, summing to 52 s.", "r²SCAN+SOC single point with band energies, 3 runs (4 atoms, 686 k-points): from 8 s (bands at 262 k-points) to 11 s (bands at 255 k-points) on 16 vCPUs (AMD EPYC), summing to 29 s.", "Gaussian-process model of a hybrid's correction to the bands, 5 runs: 2 to 3 s each on 4 vCPUs (AMD EPYC), summing to 11 s.", "HSE06+SOC single point with band energies, 4 runs (4 atoms, 5×5×5 k-mesh, light settings): from 12 s (bands at 20 k-points) to 19 s (bands at 28 k-points) on 16 vCPUs (AMD EPYC), summing to 66 s.", "BoltzTraP2, band interpolation and Boltzmann transport (4 atoms, 12 bands, 658 irreducible k-points): 36 s on 4 vCPUs (AMD EPYC).", "BoltzTraP2, band interpolation and search for valleys (4 atoms, 12 bands, 658 irreducible k-points): 26 s on 4 vCPUs (AMD EPYC).", "Together these used 34 vCPU-minutes."]}}